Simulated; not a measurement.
{"material": "amorphous Si₃₇B₃₅H₂₈ at 2.081 g/cm³", "nominal_atomic_percent": {"B": 35.0, "H": 28.0, "Si": 37.0}, "how_its_cells_were_made": "Learned potentials (NEPs) cooled 6 melts of about 124 atoms (starting temperature 2100 to 2300 K) at 4.6 to 20 K/ps, at the stated density. Of several coolings of each, the amorphous one of lowest energy was annealed by the learned potential PET-MAD. The amorphous ones were 6 from NEP89. VASP, in r²SCAN+rVV10 without spin, then relaxed each glass's atoms at 0 K. Springs hindered gas molecules from forming while it was hot. The density is an input. So fast a quench leaves far more dangling bonds than a real film has, and the composition may really crystallise or unmix.", "cell": "Number 4 of 6. One cell's values scatter about the glass's.", "atoms_in_the_cell": {"B": 43, "H": 35, "Si": 45}, "structure": {"method": "A learned potential's quench, last relaxed in r²SCAN+rVV10 by our DFT code.", "cubic_cell_side_angstrom": 11.207, "positions_angstrom": {"B": [[2.12, 5.17, 4.22], [3.56, 7.81, 0.63], [3.04, 6.6, 10.71], [11.14, 10.8, 9.51], [9.44, 10.31, 9.81], [10.24, 0.56, 10.63], [3.34, 4.94, 11.05], [0.98, 9.72, 10.42], [4.25, 4.35, 1.23], [7.39, 1.67, 4.63], [8.5, 0.51, 6.97], [6.16, 8.43, 5.96], [4.9, 5.85, 5.78], [4.37, 5.81, 9.89], [0.06, 8.61, 0.2], [5.29, 7.94, 0.71], [7.75, 2.0, 6.32], [8.81, 2.65, 5.08], [6.26, 5.41, 6.87], [5.87, 4.94, 1.27], [10.06, 0.3, 6.12], [3.2, 6.08, 1.29], [8.91, 1.47, 3.77], [9.71, 0.02, 4.41], [4.44, 7.54, 10.35], [5.92, 6.63, 1.76], [4.82, 7.54, 5.42], [7.23, 0.37, 5.79], [5.08, 4.53, 10.91], [7.97, 0.04, 4.24], [10.79, 0.11, 1.12], [1.07, 4.24, 5.3], [4.66, 5.58, 2.38], [1.49, 5.92, 5.66], [0.69, 0.16, 10.98], [9.5, 1.88, 6.51], [0.77, 10.05, 0.94], [10.21, 1.61, 4.94], [10.73, 9.11, 9.68], [4.32, 7.26, 2.06], [6.37, 6.7, 5.58], [10.38, 9.56, 1.42], [8.71, 10.5, 5.68]], "H": [[9.52, 2.46, 0.93], [0.51, 7.54, 0.5], [2.05, 6.84, 10.11], [0.26, 0.03, 8.46], [6.1, 5.88, 8.02], [10.88, 0.88, 2.01], [7.01, 6.37, 4.63], [2.88, 8.76, 0.74], [1.53, 1.0, 10.94], [2.02, 9.37, 9.99], [6.16, 11.15, 6.11], [4.03, 2.99, 6.1], [10.15, 2.45, 7.33], [7.54, 8.94, 2.5], [10.19, 9.1, 2.51], [6.21, 2.11, 9.78], [8.87, 3.82, 4.89], [7.37, 4.65, 3.58], [11.02, 11.02, 6.62], [5.45, 3.56, 10.33], [0.07, 2.03, 4.67], [8.33, 2.82, 10.13], [6.87, 6.96, 2.45], [9.91, 1.66, 10.33], [11.03, 4.17, 5.02], [1.66, 1.9, 8.5], [10.44, 10.53, 3.77], [1.66, 9.95, 1.74], [6.72, 9.1, 5.14], [1.42, 3.35, 6.01], [5.87, 8.98, 0.76], [4.44, 3.42, 4.15], [0.32, 6.27, 10.24], [2.03, 4.26, 8.2], [6.44, 2.15, 4.08]], "Si": [[9.22, 8.5, 11.05], [1.53, 0.01, 4.46], [6.77, 3.44, 7.31], [9.67, 6.86, 4.62], [8.9, 10.71, 0.55], [0.73, 7.1, 4.09], [2.26, 8.84, 7.25], [4.15, 4.89, 4.2], [4.03, 8.3, 3.74], [11.1, 8.25, 7.85], [4.46, 0.36, 1.0], [6.21, 6.35, 10.87], [8.15, 3.92, 9.13], [6.34, 0.64, 9.93], [7.91, 10.74, 8.59], [1.84, 3.55, 11.11], [1.13, 3.57, 3.34], [9.28, 8.54, 6.23], [4.7, 10.4, 3.11], [8.47, 6.03, 10.17], [8.49, 2.2, 1.97], [10.65, 6.29, 9.06], [8.86, 7.2, 2.44], [0.09, 4.26, 1.37], [3.2, 1.26, 8.33], [4.25, 5.3, 7.96], [10.25, 4.19, 8.12], [10.79, 5.47, 6.2], [6.29, 9.11, 7.87], [2.71, 11.1, 6.46], [4.25, 8.96, 8.95], [1.5, 5.84, 2.28], [4.1, 0.71, 4.75], [1.05, 3.4, 8.93], [4.13, 11.05, 9.95], [2.56, 1.71, 3.31], [1.99, 8.96, 4.56], [6.99, 0.67, 1.05], [3.09, 6.72, 6.56], [7.48, 4.22, 2.16], [4.47, 3.04, 7.53], [7.49, 7.27, 7.23], [9.25, 5.34, 1.12], [6.97, 10.3, 2.86], [3.44, 2.46, 1.29]]}}, "density": {"method": "It's an input.", "g_per_cm3": 2.08}, "pressure": {"method": "The static pressure at that density, in r²SCAN+rVV10 by our DFT code.", "known_error": "It was within 1.5 GPa of VASP's in 19 films. It depends on the quench, and isn't a prediction of a deposited film's stress.", "gpa": 3.1}, "thermal_conductivity": {"method": "Calculated by the harmonic theory of Allen and Feldman, in r²SCAN+rVV10 without spin, by our plane-wave PAW DFT code. That relaxed the cell's atoms again at its volume, to 0.003 eV/Å, and found its force constants by perturbation theory, at 500 eV and the k-point (¼, ¼, ¼). They were interpolated to 4×4×4 wavevectors. The long-ranged forces of the Born charges are left out in this cell, where the filled and empty levels at that k-point, which may be a defect's, lie within 0.5 eV, and the levels there are smeared by 0.05 eV. A mode's diffusivity sums its couplings to the others by the heat flux, and we gave that sum's delta function a Gaussian's standard deviation of 1.6 meV, which is four spacings of the lower half of the modes. The modes have Bose–Einstein statistics, and the structure is frozen at every temperature. Anharmonicity, the long free paths of sound waves, any electrons' heat and a film's interfaces are left out.", "known_error": "It failed its check, and can read far too low. For 17 films of silicon nitride, silicon and carbon at room temperature, it gave a median 0.7 of the measured value, and 0.4 to 1.0 for eight in ten. It told them apart no better than one constant does. Hydrogenated silicon came out at a third of the measured value, and a bulk diamond-like carbon at under a tenth. Three carbon films read 0.8 to 1.5 at room temperature, and 0.4 to 0.9 at 100 K.", "cautions": ["Some of these results are doubtful; see the notes after them."], "at_300_k_w_per_m_k": 0.51, "along_x_y_and_z_at_300_k_w_per_m_k": [0.447, 0.522, 0.56], "by_temperature_w_per_m_k": {"100 K": 0.301, "150 K": 0.391, "200 K": 0.447, "250 K": 0.484, "300 K": 0.51, "400 K": 0.542, "500 K": 0.561, "600 K": 0.572}, "notes_on_the_results": {"cautions": ["In this cell, halving or doubling the Gaussian changes the value at 100 K by 10%."]}}, "run_times": ["r²SCAN+rVV10 relaxation, perturbation theory and Allen–Feldman sums in our DFT code (123 atoms): 678 s on 16 vCPUs (AMD EPYC)."]}